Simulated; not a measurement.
{"formula": "SrLaCoO4", "space_group": "Cmcm", "property": "band gap", "method": {"name": "HSE06, without phonons or spin–orbit coupling, but for the values that name the coupling", "program": "dft", "known_error": "In our tests on eight compounds of Cr, Fe, Co or Ni without moments, HSE06's gap was always wider than the measured one, by 0.5 to 2.3 eV, about as much as it lay above plain r²SCAN's."}, "notes": ["If this gap lies between the filled and the empty d levels of Co, HSE06 may overstate it, since in pyrite it sets such levels over 1 eV farther apart than GW does (Zhang and Jiang, 2021, Front. Chem. 9, 747972).", "The change that spin–orbit coupling makes to the gap is from HSE06 made self-consistent with it.", "Coordinates of k are in the reciprocal axes of the conventional cell."], "values": {"band_gap_eV": 2.56, "gap_type": "direct", "valence_top_at": "Γ", "conduction_bottom_at": "Γ", "least_direct_gap_eV": 2.56, "band_gap_with_spin_orbit_eV": 2.56, "least_direct_gap_with_spin_orbit_eV": 2.56}, "structure": {"cell": {"a": 5.366, "b": 12.32, "c": 5.379}, "sites": [["Sr", "4c", 0, 0.1067, 0.25], ["La", "4c", 0, 0.3859, 0.25], ["Co", "4c", 0, 0.7499, 0.25], ["O", "4c", 0, 0.5838, 0.25], ["O", "4c", 0, 0.9069, 0.25], ["O", "8d", 0.25, 0.25, 0]], "relaxed_in": "r²SCAN+U (U = 2.3 eV on Co)", "starting_structure": "a calculated one from the Alexandria database"}, "ground_state": {"method": "r²SCAN+U", "program": "dft", "energy_above_hull_meV_per_atom": 11, "band_gap_eV": 1.29, "magnetic_order": "none"}, "notes_on_the_results": {"notes": ["The conduction bands are as low at the zone-boundary point k = (0, 1, 0), to within 0.01 eV.", "The remaining notes are on the crystal's structure and ground state.", "The crystal's relaxation began in space group Cmc2_1 with 14 atoms in the primitive cell, and ended within 0.03 Å of the higher symmetry of space group Cmcm.", "The crystal lies 11 meV per atom above another structure of this formula, one from our own calculations in space group C2/m."]}, "run_times": {"this_property": ["HSE06 single point with band energies, 3 runs (14 atoms): from 24 s (90 k-points, bands at 2 k-points) to 30 s (90 k-points, bands at 5 k-points) on 16 vCPUs (AMD EPYC), summing to 78 s.", "r²SCAN single point, 2 runs (14 atoms): 10 s (75 k-points) and 17 s (200 k-points) on 4 vCPUs (Intel Xeon).", "r²SCAN single point with band energies (14 atoms, 144 k-points, bands at 133 k-points): 11 s on 16 vCPUs (AMD EPYC).", "r²SCAN single point with band energies (14 atoms, 144 k-points, bands at 8 k-points): 17 s on 4 vCPUs (Intel Xeon).", "r²SCAN+SOC single point with band energies (14 atoms, 72 k-points, with a search for the band edges over many further k-points): 14 s on 16 vCPUs (AMD EPYC).", "HSE06+SOC single point (14 atoms, 72 k-points): 4.1 min on 16 vCPUs (AMD EPYC).", "Together these used 96 vCPU-minutes.", "Of these, the runs added for a hybrid functional (methods run: HSE06) used 8.0 vCPU-minutes.", "Of these, the runs added for HSE06 with spin–orbit coupling (methods run: r²SCAN, HSE06, r²SCAN+SOC, HSE06+SOC) used 88 vCPU-minutes.", "A calculation may also rest on runs that weren't added for it."]}}